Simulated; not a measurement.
{"formula": "SrSb2O4", "space_group": "C2/m", "property": "Mössbauer parameters", "of": {"nucleus": "121Sb"}, "method": {"name": "r²SCAN+rVV10", "program": "dft", "known_error": "In our tests its isomer shifts missed 16 measured ones by 0.5 mm/s on average, and its quadrupole couplings missed 83 measured ones of various elements, three of them Sb's, by 10% in the median."}, "notes": ["The parameters are for atoms at rest. Velocities are for the γ ray of 37.13 keV. The coupling is eQVzz, for the ground level's tabulated quadrupole moment Q of −543 mb (Stone, IAEA, INDC(NDS)-0833, 2021). A site's number counts its element's sites in the structure's order.", "The isomer shift is against InSb, from the density at the nucleus by a straight line that is fitted to the measured shifts of 16 sites. In our tests that line put InSb itself at +0.47 mm/s, and not at zero. How well it ranks similar crystals hasn't been tested.", "Spin–orbit coupling is left out, which can move the gradients at and beside Sb. In our tests it moved some heavy elements' by next to nothing, and Bi's in Bi₂Se₃ by over half.", "The remaining notes are on the crystal's structure and ground state.", "The gap in r²SCAN+rVV10 is typically 20 to 30% too narrow, by our tests."], "caution": "The crystal's structure or ground state is in some doubt; see the notes after the results.", "values": {"sites": {"Sb1": {"isomer_shift_mm_per_s": -2.24, "quadrupole_coupling_mm_per_s": 18.99, "Vzz_1e21_V_per_m2": -43.3, "asymmetry": 0.37, "Vzz_axis": "at 36° to its shortest bond (to O)"}, "Sb2": {"isomer_shift_mm_per_s": -2.43, "quadrupole_coupling_mm_per_s": 18.49, "Vzz_1e21_V_per_m2": -42.2, "asymmetry": 0.48, "Vzz_axis": "at 37° to its shortest bond (to O)"}}, "mean_isomer_shift_mm_per_s": -2.34}, "structure": {"cell": {"a": 19.33, "b": 4.161, "c": 6.302, "beta": 97.08}, "sites": [["Sr", "4i", 0.2437, 0, 0.2526], ["Sb", "4i", 0.0947, 0, 0.8582], ["Sb", "4i", 0.413, 0, 0.7183], ["O", "4i", 0.0986, 0, 0.1835], ["O", "4i", 0.1937, 0, 0.8608], ["O", "4i", 0.3163, 0, 0.605], ["O", "4i", 0.4044, 0, 0.0376]], "relaxed_in": "r²SCAN+rVV10", "starting_structure": "a guess, made by putting other elements into another crystal's structure, and relaxing or resizing it with learned potentials"}, "ground_state": {"method": "r²SCAN+rVV10", "program": "dft", "energy_above_hull_meV_per_atom": 6, "magnetic_order": "none"}, "notes_on_the_results": {"notes": ["By Löwdin's projections, Sb1's valence shell holds 1.61 s and 2.01 p electrons, of which the p orbital along the axis of Vzz holds 0.92 electrons, and the two across it 0.55 each on average; Sb2's valence shell holds 1.63 s and 2.01 p electrons, of which the p orbital along the axis of Vzz holds 0.91 electrons, and the two across it 0.55 each on average. These counts move charge from anions to cations, so they compare only between sites with like neighbours, and to about 0.03 electron. In our tests such counts followed large changes of a gradient, but not always those of about 10%. In a few test crystals an s electron was worth about −19 mm/s of shift, and a p electron +1.", "The remaining notes are on the crystal's structure and ground state.", "Learned potentials relaxed some other structures of this formula and put them higher, and DFT didn't calculate them, so one may still be lower."]}, "run_times": {"this_property": ["r²SCAN+rVV10 single point with electric field gradients (14 atoms, 162 k-points): 9 s on 16 vCPUs (AMD EPYC).", "r²SCAN+rVV10 single point (14 atoms, 162 k-points): 13 s on 16 vCPUs (AMD EPYC).", "Together these used 5.9 vCPU-minutes."]}}